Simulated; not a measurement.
{"material": "amorphous SiO₂/largely crystalline HfO₂ with an oxide layer of 50% Be and 50% Nb", "family": "dipole layers between amorphous silica and largely crystalline hafnia", "design": {"dopant": "Nb", "codopant": "Be", "share": 50}, "added_cations_1e14_per_cm2": {"Be": 3.63, "Nb": 3.63}, "method": "Learned potentials made this structure. NEP89 quenched the two films, and PET-MAD relaxed them, and then, with every mass set to 25 u, melted the middle of the stack at 5000 K, held it at 3200 K for 4.5 ps, cooled it to 1400 K in 9 ps and then to 100 K, and relaxed it. r²SCAN at 500 eV (PAW, Γ point, dipole correction) then relaxed it for up to 12 steps, towards 0.12 eV/Å. Atoms tagged 0 stayed where the potentials put them, and those tagged 2 moved as one body. The undoped stacks' and crystalline oxides' values were calculated beforehand in the DFT code, with the same PAW files. A threshold shift is the vacuum step of a blank, which is the same stack with a layer of HfO₂, less this stack's.", "check_against_measurements": "This method missed its check: for six elements, differences between mean shifts were 0.32 V off, where 0.25 was allowed and predicting no change gives 0.44. That supports a large change's direction, and not its size. The other quantities are unchecked. No measured shift was compared for Be. No measured shift was compared for Nb.", "limits": "There is no silicon channel, gate metal or fixed charge, and the layer was put at the interface by hand. The potentials have no explicit long-range electrostatics. PET-MAD's energies favour large dipoles more than r²SCAN's do, so it probably exaggerates differences between layers. The slab's free faces can set its gap. The melt's height is fixed by an assumed volume for each oxide, which the added thickness mostly repeats.", "note": "This is one small glass. Its step scatters from glass to glass by 0.6 to 1.2 V, depending on the layer, so only the mean of many is a prediction. A state's shares are as the DFT code divides it among the atoms, and another division would give other shares.", "zero_of_the_shifts": "The blank only adds HfO₂ to HfO₂, which should shift nothing, yet its vacuum step lies 0.26 ± 0.05 V from that of the stack with no layer, for an unknown cause. So the zero of these shifts is unsure by about that much, and those from the blank were mostly more negative than the measured ones. This layer's mean shift is negative from the blank and positive from the stack with no layer, so the calculation doesn't show which way it moves a threshold.", "threshold_shift_of_all_cells_V": {"mean": -0.103, "standard_error": 0.074, "cells": 126, "mean_from_the_stack_with_no_layer": 0.166}, "r2SCAN": {"vacuum_step_hafnia_less_silica_eV": -1.467, "slab_gap_eV": 3.188, "highest_filled_state_shares": {"Si": 0.0, "O": 0.95, "Hf": 0.04, "Nb": 0.0, "Be": 0.0}, "lowest_empty_state_shares": {"Si": 0.0, "O": 0.32, "Hf": 0.05, "Nb": 0.61, "Be": 0.01}, "threshold_shift_V": -0.935, "largest_force_left_eV_per_angstrom": 0.117, "dopants": {"Be": {"effective_coordination_number": 3.16, "oxygen_bond_angstrom": 1.577, "share_of_its_oxygens_on_Si": 0.55, "share_of_its_oxygens_on_Hf": 0.64}, "Nb": {"effective_coordination_number": 4.93, "oxygen_bond_angstrom": 1.941, "share_of_its_oxygens_on_Si": 0.25, "share_of_its_oxygens_on_Hf": 0.8}}, "Si_O_Si_bridges": 41, "oxygens_on_one_Si": 14, "O_O_bonds": 0}, "structure_from_the_learned_potentials": {"cell_angstrom": [10.5, 10.5, 29.0], "elements": "Si O O O O O Si Si Si O O Si O O O O Si O Si O O Si Si O O O Si O O Si O O Si Si O Si O Si O O Si Si Si O O O O O Si O O O O O O O O O Si O O O Si O Si O Si O O O Si O Hf Hf Hf O O O O O O O O O O O O Hf Hf Hf O O Hf Hf Hf O Hf Hf O Hf Hf O O O O O Hf O O O Hf Hf O Hf O O O Hf O Hf O O O O O O O O Hf O O O O O O Hf Hf Hf O Hf O O O O O Nb O O O O Be O Nb O O Nb O O O Be Nb Be O O O Be", "tags": "1110001011101001010110000001010001111000110010010101001010110110100101012222112221122111111211222121212111221111211122122111122222122121222111221111111111111111111111", "positions_angstrom": [[9.811, 5.422, 11.467], [9.047, 5.314, 10.04], [4.117, 10.416, 9.924], [1.648, 9.165, 5.792], [3.771, 7.743, 5.414], [7.476, 1.032, 6.055], [5.935, 3.678, 15.948], [8.667, 5.42, 8.468], [2.702, 6.356, 15.102], [5.008, 8.852, 17.547], [6.039, 4.237, 10.865], [5.131, 8.196, 6.201], [10.016, 8.969, 11.933], [7.151, 5.95, 8.349], [3.136, 3.356, 7.358], [5.888, 6.817, 11.015], [9.757, 3.975, 6.446], [4.176, 7.142, 14.988], [4.71, 3.02, 7.33], [6.076, 5.324, 15.939], [2.007, 4.348, 9.487], [0.182, 9.459, 6.408], [2.316, 7.725, 6.111], [6.136, 0.165, 8.078], [9.752, 8.157, 6.071], [8.655, 4.036, 7.635], [6.038, 0.501, 6.518], [2.058, 9.69, 11.497], [9.465, 2.635, 5.641], [2.119, 4.841, 11.015], [4.958, 1.707, 6.392], [1.26, 6.576, 5.691], [10.224, 6.617, 6.256], [3.489, 9.248, 10.877], [1.549, 7.474, 15.124], [5.387, 2.774, 10.523], [2.727, 5.216, 13.93], [5.891, 5.716, 7.36], [1.317, 1.88, 8.659], [0.708, 3.971, 7.163], [5.735, 0.094, 9.624], [5.286, 5.469, 11.659], [0.189, 0.71, 8.818], [9.818, 6.382, 7.827], [7.323, 8.509, 12.436], [0.458, 9.828, 7.984], [9.933, 0.17, 5.692], [6.225, 1.366, 10.543], [9.016, 1.282, 6.409], [4.358, 2.67, 11.83], [6.062, 6.858, 6.186], [10.477, 0.429, 10.357], [9.345, 1.273, 8.029], [4.539, 5.926, 8.251], [3.432, 7.853, 10.02], [2.402, 7.455, 7.721], [0.323, 0.827, 12.866], [9.585, 5.311, 5.518], [0.514, 10.215, 11.699], [3.653, 5.331, 11.322], [4.741, 8.423, 7.772], [4.642, 8.935, 12.041], [8.874, 8.137, 12.713], [5.104, 2.772, 8.874], [6.083, 8.358, 11.437], [5.697, 9.625, 5.695], [1.774, 3.389, 8.228], [0.89, 5.872, 11.255], [5.662, 4.224, 6.76], [5.973, 0.098, 15.992], [3.788, 7.325, 8.528], [6.455, 9.245, 10.15], [4.413, 4.41, 23.146], [7.913, 9.663, 23.164], [6.163, 1.746, 22.049], [7.913, 0.631, 21.772], [9.467, 9.789, 19.378], [2.786, 4.248, 19.352], [6.164, 8.368, 23.533], [4.414, 3.157, 21.561], [7.917, 8.412, 21.579], [4.325, 6.454, 18.299], [2.917, 9.6, 19.184], [6.161, 5.558, 23.578], [6.16, 0.312, 23.585], [4.569, 1.15, 18.132], [2.152, 2.227, 17.493], [2.286, 5.901, 18.329], [4.436, 8.202, 19.447], [4.765, 9.053, 15.671], [0.509, 4.716, 18.186], [4.413, 0.63, 21.764], [1.037, 2.919, 19.16], [9.491, 0.386, 17.569], [4.412, 9.665, 23.161], [0.912, 0.631, 21.765], [0.913, 4.412, 23.151], [6.16, 5.596, 18.222], [4.415, 8.41, 21.577], [4.438, 2.97, 19.383], [7.911, 4.41, 23.149], [9.098, 0.713, 15.479], [2.663, 0.314, 23.582], [1.144, 7.623, 17.81], [6.136, 1.854, 19.959], [9.218, 6.191, 15.954], [2.664, 7.0, 22.058], [9.659, 3.118, 23.524], [9.672, 2.264, 19.962], [9.783, 3.988, 12.206], [7.774, 2.971, 19.489], [0.829, 8.751, 19.472], [9.666, 8.371, 23.534], [7.989, 8.35, 19.444], [8.076, 4.395, 18.065], [2.297, 2.492, 14.203], [7.914, 5.886, 21.766], [9.662, 1.749, 22.053], [6.23, 7.102, 19.915], [9.664, 7.002, 22.059], [2.665, 5.559, 23.579], [2.672, 1.804, 19.914], [10.056, 9.031, 16.325], [6.077, 4.348, 19.752], [1.9, 3.586, 12.032], [2.664, 3.119, 23.517], [0.908, 3.158, 21.567], [9.664, 0.314, 23.586], [2.663, 1.748, 22.047], [7.912, 3.159, 21.564], [3.09, 10.126, 16.115], [9.663, 5.559, 23.579], [0.914, 5.883, 21.765], [2.556, 7.238, 19.954], [0.913, 8.409, 21.577], [0.438, 2.771, 13.29], [0.913, 9.665, 23.16], [6.164, 7.001, 22.057], [6.162, 3.116, 23.518], [9.61, 4.251, 16.796], [10.071, 2.402, 17.519], [6.588, 7.742, 15.232], [4.414, 5.884, 21.76], [2.663, 8.371, 23.531], [7.627, 7.018, 17.834], [2.74, 0.507, 17.749], [9.722, 7.35, 19.929], [6.222, 9.636, 19.514], [7.374, 2.975, 15.719], [9.821, 3.21, 14.94], [8.611, 2.182, 15.269], [7.722, 1.381, 18.085], [3.568, 3.536, 13.447], [4.848, 3.207, 14.825], [9.0, 8.616, 14.263], [8.246, 7.746, 16.134], [5.347, 3.598, 17.498], [2.625, 5.49, 16.453], [7.86, 9.4, 17.432], [9.562, 9.837, 15.037], [6.232, 0.181, 17.906], [5.587, 6.269, 14.713], [5.445, 5.465, 13.266], [0.903, 0.01, 18.17], [9.107, 6.572, 12.398], [0.807, 8.013, 16.339]]}, "structure_after_r2SCAN": {"cell_angstrom": [10.5, 10.5, 29.0], "elements": "Si O O O O O Si Si Si O O Si O O O O Si O Si O O Si Si O O O Si O O Si O O Si Si O Si O Si O O Si Si Si O O O O O Si O O O O O O O O O Si O O O Si O Si O Si O O O Si O Hf Hf Hf O O O O O O O O O O O O Hf Hf Hf O O Hf Hf Hf O Hf Hf O Hf Hf O O O O O Hf O O O Hf Hf O Hf O O O Hf O Hf O O O O O O O O Hf O O O O O O Hf Hf Hf O Hf O O O O O Nb O O O O Be O Nb O O Nb O O O Be Nb Be O O O Be", "tags": "1110001011101001010110000001010001111000110010010101001010110110100101012222112221122111111211222121212111221111211122122111122222122121222111221111111111111111111111", "positions_angstrom": [[9.888, 5.192, 11.442], [9.151, 5.177, 9.994], [4.206, 10.336, 9.989], [1.648, 9.165, 5.792], [3.771, 7.743, 5.414], [7.476, 1.032, 6.055], [6.162, 2.954, 15.79], [8.667, 5.42, 8.468], [2.932, 5.777, 15.051], [5.294, 8.109, 17.465], [6.175, 4.094, 10.813], [5.131, 8.196, 6.201], [10.078, 8.717, 11.838], [7.151, 5.95, 8.349], [3.136, 3.356, 7.358], [5.953, 6.671, 11.114], [9.757, 3.975, 6.446], [4.427, 6.49, 15.053], [4.71, 3.02, 7.33], [6.344, 4.597, 15.847], [2.021, 4.339, 9.478], [0.182, 9.459, 6.408], [2.316, 7.725, 6.111], [6.136, 0.165, 8.078], [9.752, 8.157, 6.071], [8.655, 4.036, 7.635], [6.038, 0.501, 6.518], [2.108, 9.566, 11.49], [9.465, 2.635, 5.641], [2.219, 4.664, 11.045], [4.958, 1.707, 6.392], [1.26, 6.576, 5.691], [10.224, 6.617, 6.256], [3.565, 9.158, 10.918], [1.806, 6.907, 15.037], [5.53, 2.652, 10.446], [2.926, 4.741, 13.802], [5.891, 5.716, 7.36], [1.317, 1.88, 8.659], [0.708, 3.971, 7.163], [5.812, -0.02, 9.624], [5.381, 5.259, 11.654], [0.189, 0.71, 8.818], [9.818, 6.382, 7.827], [7.424, 8.405, 12.418], [0.458, 9.828, 7.984], [9.933, 0.17, 5.692], [6.396, 1.267, 10.445], [9.016, 1.282, 6.409], [4.477, 2.424, 11.693], [6.062, 6.858, 6.186], [10.512, 0.316, 10.34], [9.345, 1.273, 8.029], [4.539, 5.926, 8.251], [3.485, 7.785, 10.041], [2.402, 7.455, 7.721], [0.295, 0.561, 12.824], [9.585, 5.311, 5.518], [0.533, 10.004, 11.632], [3.76, 5.164, 11.278], [4.741, 8.423, 7.772], [4.726, 8.818, 12.068], [8.945, 7.879, 12.636], [5.104, 2.772, 8.874], [6.155, 8.225, 11.447], [5.697, 9.625, 5.695], [1.774, 3.389, 8.228], [0.974, 5.664, 11.376], [5.662, 4.224, 6.76], [6.283, -0.598, 15.99], [3.788, 7.325, 8.528], [6.493, 9.097, 10.128], [4.71, 3.45, 23.003], [8.21, 8.703, 23.021], [6.46, 0.786, 21.906], [8.21, -0.329, 21.628], [9.756, 8.903, 19.288], [3.103, 3.396, 19.214], [6.462, 7.408, 23.39], [4.711, 2.197, 21.418], [8.214, 7.452, 21.435], [4.606, 5.637, 18.134], [3.191, 8.739, 19.095], [6.458, 4.598, 23.435], [6.457, -0.648, 23.442], [4.836, 0.356, 18.041], [2.436, 1.43, 17.392], [2.567, 5.078, 18.231], [4.725, 7.348, 19.312], [5.057, 8.412, 15.595], [0.797, 3.947, 18.219], [4.71, -0.33, 21.621], [1.32, 2.081, 19.056], [9.79, -0.335, 17.545], [4.71, 8.705, 23.018], [1.21, -0.329, 21.621], [1.21, 3.452, 23.008], [6.445, 4.769, 18.098], [4.712, 7.45, 21.434], [4.725, 2.138, 19.242], [8.208, 3.45, 23.006], [9.415, 0.085, 15.492], [2.96, -0.646, 23.439], [1.413, 6.835, 17.712], [6.454, 0.929, 19.782], [9.571, 5.558, 15.903], [2.962, 6.04, 21.915], [9.956, 2.158, 23.381], [9.957, 1.295, 19.806], [9.862, 3.747, 12.162], [8.07, 2.132, 19.351], [1.114, 7.925, 19.378], [9.963, 7.411, 23.391], [8.295, 7.468, 19.323], [8.358, 3.62, 17.971], [2.405, 1.998, 14.016], [8.211, 4.926, 21.623], [9.959, 0.789, 21.91], [6.517, 6.191, 19.777], [9.962, 6.042, 21.916], [2.962, 4.599, 23.436], [2.957, 0.924, 19.775], [10.351, 8.362, 16.267], [6.358, 3.45, 19.619], [2.014, 3.298, 11.911], [2.961, 2.159, 23.373], [1.205, 2.198, 21.424], [9.961, -0.646, 23.442], [2.96, 0.788, 21.904], [8.21, 2.199, 21.421], [3.364, 9.396, 16.035], [9.96, 4.599, 23.436], [1.212, 4.923, 21.622], [2.856, 6.361, 19.832], [1.21, 7.449, 21.434], [0.551, 2.474, 13.173], [1.21, 8.705, 23.017], [6.461, 6.041, 21.914], [6.459, 2.156, 23.375], [9.94, 3.599, 16.778], [10.369, 1.711, 17.428], [6.87, 7.028, 15.109], [4.711, 4.924, 21.617], [2.96, 7.411, 23.388], [7.852, 6.241, 17.67], [3.006, -0.288, 17.698], [10.002, 6.439, 19.789], [6.527, 8.75, 19.463], [7.554, 2.202, 15.532], [10.035, 2.66, 14.91], [8.884, 1.521, 15.225], [8.012, 0.621, 17.942], [3.716, 3.057, 13.361], [5.029, 2.618, 14.66], [9.182, 8.128, 14.217], [8.517, 7.07, 16.03], [5.594, 2.813, 17.344], [2.747, 4.783, 16.305], [8.149, 8.625, 17.368], [9.85, 9.225, 15.038], [6.512, -0.599, 17.923], [5.854, 5.652, 14.698], [5.607, 5.037, 13.227], [1.179, -0.726, 18.177], [9.088, 6.318, 12.31], [1.059, 7.33, 16.277]]}, "run_times": ["melt and quench of 2 cells with the learned potential PET-MAD, 64 runs (166 atoms): 3,505 to 8,430 s each on 4 vCPUs (AMD EPYC).", "r²SCAN relaxation, 128 runs (166 atoms): 115 to 928 s each on 16 vCPUs (AMD EPYC, Intel Xeon).", "HSE06 single point, 4 runs (166 atoms): 408 to 660 s each on 16 vCPUs (AMD EPYC, Intel Xeon)."]}